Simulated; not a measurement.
{"formula": "CdZn3Se4", "space_group": "Amm2", "property": "point defect", "of": {"defect": "Al on Zn's site", "site": ["Zn", "4e", 0.5, 0.2486, 0.2477]}, "method": {"name": "DD-RSH-CAM supercell at one k-point, with the atoms held where r²SCAN+rVV10 left them after a search in PBEsol, and corrected for its size", "program": "VASP 6.6.1, with our DFT code for the band gap and the permittivities, and pydefect 0.10.1 for the correction", "known_error": "Seventeen donors' levels were 0.19 eV from measured ones on average, but the six deeper than 0.1 eV were 0.4 off and the worst 1.7."}, "notes": ["Charges from +1 to −1 were calculated, in a supercell of 48 atoms whose images lie 10.8 Å apart. There, at one mean-value k-point, away from Γ, VASP relaxed 13 defect structures with PBEsol, and then, with r²SCAN+rVV10, the best at each charge that the defect held. A relaxation stops, often at its first step in the second functional, once it is predicted to gain under 4 meV more in the first or 8 meV in the second, and that gain is counted. One that runs out of steps may have up to 50 meV left. The size correction (after Kumagai and Oba) uses a static permittivity of 9.6 to 9.7 by axis. Of two sites it is on the one that is lowest at a charge of +1, by 0.09 eV in PBEsol. Its other charges were started only there, and on another site its levels may differ.", "Only the nearest neighbours are listed, so longer bonds may be left out.", "A shallow level's depth isn't the hybrid's own, since the model takes its mass and permittivity from the study in r²SCAN.", "The remaining notes are on the crystal's structure and ground state.", "The gap in r²SCAN+rVV10 is typically 20 to 30% too narrow, by our tests."], "caution": "The crystal's structure or ground state is in some doubt; see the notes after the results.", "values": {"host_band_gap_eV": 2.61, "stable_charges": [1, 0], "transition_levels": [{"charges": "+1/0", "above_valence_band_eV": 2.59, "below_conduction_band_eV": 0.02, "kind": "shallow donor"}]}, "structure": {"cell": {"a": 4.057, "b": 8.147, "c": 11.548}, "sites": [["Cd", "2a", 0, 0, 0], ["Zn", "2a", 0, 0, 0.4969], ["Zn", "4e", 0.5, 0.2486, 0.2477], ["Se", "2b", 0.5, 0, 0.3722], ["Se", "2b", 0.5, 0, 0.8606], ["Se", "4d", 0, 0.2381, 0.6284]], "relaxed_in": "r²SCAN+rVV10", "starting_structure": "a calculated one from the Materials Project"}, "ground_state": {"method": "r²SCAN+rVV10", "program": "our DFT code", "energy_above_hull_meV_per_atom": 19, "magnetic_order": "none"}, "notes_on_the_results": {"notes": ["VASP then ran DD-RSH-CAM on three of the defect's structures and on the perfect cell, with the atoms held. Those are the states that were stable in r²SCAN or might become so, and the hybrid hasn't tested any other charge. The valence-band top is the perfect cell's highest level, moved by r²SCAN's step from its k-point to the true top, and the gap of 2.6 eV is DD-RSH-CAM's by our DFT code. DD-RSH-CAM's share of exact exchange falls from 100% at short range to 16% at long range, which is the inverse of the crystal's electronic permittivity, and is half way between at 0.4 Å.", "As the Fermi level rises through the gap, the defect's charge goes from +1 to 0. (+1/0) is shallow: no deeper state of its electron was found, and a hydrogen-like model with a calculated band mass of 0.13 free-electron masses binds it by roughly 0.019 eV. No negative state was found to be stable in the gap.", "Counting from the valence-band top, the study from r²SCAN+rVV10's energies, in HSE06's gap of 2.0 eV, has (+1/0) shallow, about 0.019 eV from the conduction-band bottom by a hydrogen-like model.", "At a charge of +1, it has 4 Se at 2.37 to 2.44 Å, where Zn had 4 Se at 2.43 to 2.48 Å.", "The remaining notes are on the crystal's structure and ground state.", "Another structure of this formula, one from the Materials Project in space group P-43m, lies 6 meV per atom below the crystal."]}, "run_times": {"this_property": ["Our DFT code, r²SCAN DFPT permittivity and Born charges with their ground state (8 atoms, 120 k-points, 528-point k-mesh for the density and further k-points of its own for the field's response): 59 s on 16 vCPUs (AMD EPYC).", "Our DFT code, RPA@r²SCAN dielectric matrix at one q-point with its ground state (8 atoms, 2 k-points, 796 empty bands, 150 eV screening cutoff): 19 s on 16 vCPUs (Intel Xeon).", "Our DFT code, DD-RSH-CAM single point (8 atoms, 105 k-points): 2.0 min on 16 vCPUs (Intel Xeon).", "Our DFT code, DD-RSH-CAM's screened stand-in single point with band energies (8 atoms, 105 k-points, bands at 1 k-point): 2.7 min on 16 vCPUs (Intel Xeon).", "Our DFT code, r²SCAN single point, 2 runs (8 atoms): 9 s (54 k-points) and 20 s (224 k-points) on 4 vCPUs (AMD EPYC).", "Our DFT code, r²SCAN single point with band energies, 2 runs (8 atoms, 54 k-points): 8 s (bands at 4 k-points) and 14 s (bands at 76 k-points) on 4 vCPUs (AMD EPYC).", "Our DFT code, HSE06 single point (8 atoms, 54 k-points): 24 s on 16 vCPUs (AMD EPYC).", "Our DFT code, r²SCAN single point with band energies (8 atoms, 96 k-points, bands at 4 k-points): 11 s on 4 vCPUs (Intel Xeon).", "Our DFT code, r²SCAN DFPT Γ-point phonons, permittivity and Born charges with their ground state (8 atoms, 80 k-points, 539-point k-mesh for the density and further k-points of its own for the field's response): 2.6 min on 16 vCPUs (Intel Xeon).", "pydefect, finite-size charge corrections, 14 runs: 2 to 3 s each on 4 vCPUs (Intel Xeon), summing to 38 s.", "Its runs, timed or not, include those on the perfect crystal, and the semilocal search for the defect's structures."]}}